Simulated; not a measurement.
{"formula": "PbLuAuS3", "space_group": "Cmcm", "property": "relaxed structure and formation energy", "method": {"name": "r²SCAN", "program": "dft", "known_error": "On compounds other than oxides and halides in our tests, it missed measured formation enthalpies by 0.06 eV per atom and volumes by 1.6% on average. Its competing phases and elements may have used any of our builds. Put on one zero, their energies agreed within 0.13 meV per atom in nine of ten, but about one magnetic run in fifty ended in another state."}, "notes": ["A learned potential took the relaxation's first steps, and DFT finished it. No distortion of lower symmetry was looked for, except any that an order of spins or orbitals brings, so the crystal may be unstable against one.", "The values with spin–orbit coupling rest on a further run, with no atom moved. All the others leave it out. In our tests on four compounds of Pb, formation energies lay 0.12 eV per atom below measured enthalpies on average without the coupling, and 0.03 below with it.", "The hull is built from a list of measured and predicted phases of these elements, in the same method. Most of those were relaxed by a learned potential and then loosely by DFT, which in a few left the potential's cell as it was.", "In our tests the cohesive energies of 22 transition metals missed by 0.4 eV per atom on average, and a compound carries its elements' errors in proportion.", "Without spin–orbit coupling, which lowers free atoms of Tl, Pb, Bi and Po, the cohesive energy is too high.", "A label such as S1 counts that element's sites, in the structure's order.", "Our list of phases has no other structure of this formula, so none was compared.", "Without spin–orbit coupling, the gap in r²SCAN of a compound of Pb, Bi or Po can be far wider than the real one, as it is in PbTe and Bi₂Te₃.", "With spin–orbit coupling a gap in r²SCAN is usually too narrow, so it needn't be nearer the real one than the gap without."], "structure": {"cell": {"a": 4.016, "b": 14.26, "c": 10.255}, "sites": [["Pb", "4c", 0, 0.3079, 0.25], ["Lu", "4a", 0, 0, 0], ["Au", "4c", 0, 0.6419, 0.25], ["S", "4c", 0, 0.9447, 0.25], ["S", "8f", 0, 0.3735, 0.5253]], "relaxed_in": "r²SCAN", "before_relaxation": {"source": "a calculated one from the Open Quantum Materials Database", "space_group": "Cmcm", "cell": {"a": 4.027, "b": 14.394, "c": 10.283}, "sites": [["Pb", "4c", 0, 0.3097, 0.25], ["Lu", "4a", 0, 0, 0], ["Au", "4c", 0, 0.6425, 0.25], ["S", "4c", 0, 0.9458, 0.25], ["S", "8f", 0, 0.3748, 0.5246]]}}, "values": {"formation_energy_eV_per_atom": -1.197, "energy_above_hull_meV_per_atom": 28, "cohesive_energy_eV_per_atom": 4.44, "band_gap_eV": 1.5, "gap_is_direct": false, "least_direct_gap_eV": 1.81, "density_g_per_cm3": 7.64, "volume_Å3_per_atom": 24.47, "magnetic_order": "none", "formation_energy_with_spin_orbit_eV_per_atom": -1.153, "band_gap_with_spin_orbit_eV": 1.2, "least_direct_gap_with_spin_orbit_eV": 1.56, "dimensions_of_bonding": 3, "is_polar": false, "nearest_neighbours_Å": {"Au–S": 2.31, "Lu–S": 2.68, "Pb–S": 2.8}, "neighbours": {"Pb": "4 S (2 at 2.80 and 2 at 2.97 Å) and 2 Au at 3.10 Å [PbS₄, all to one side, with angles of 77, 92 and 143°]", "Lu": "6 S (2 at 2.68 and 4 at 2.71 Å) [LuS₆ octahedron, angles 84 to 96°]", "Au": "2 S at 2.31 Å (169° apart) and 2 Pb at 3.10 Å [2 more S at 3.46 Å]", "S1": "2 Lu at 2.68 Å and 2 Pb at 2.80 Å", "S2": "1 Au at 2.31 Å, 2 Lu at 2.71 Å and 1 Pb at 2.97 Å"}, "shortest_distances_of_other_pairs_Å": {"Lu–Au": 3.83}, "lowest_mixture_of_other_formulas": [{"formula": "PbLu2S4", "space_group": "Pnma", "share_of_atoms": 0.583, "formation_energy_eV_per_atom": -1.861, "structure_is_from": "the Materials Project"}, {"formula": "Au2S", "space_group": "Pn-3m", "share_of_atoms": 0.25, "formation_energy_eV_per_atom": -0.112, "structure_is_from": "the Materials Project"}, {"formula": "PbS", "space_group": "Fm-3m", "share_of_atoms": 0.167, "formation_energy_eV_per_atom": -0.666, "structure_is_from": "the Materials Project"}], "energy_above_that_mixture_meV_per_atom": 28}, "notes_on_the_results": {"notes": ["Through its 4 S, Pb shares edges with 4 Lu, and corners with 2 Pb (Pb–S–Pb 92°). Through its 6 S, Lu shares edges with 4 Pb and 2 Lu, and corners with 2 Lu (Lu–S–Lu 146°). That count leaves out Au.", "The formation energy is relative to fcc Pb, hcp Lu (ferromagnetic in r²SCAN, unlike the real metal; the moments lower that metal by about 25 meV per Lu atom), fcc Au and orthorhombic S₈.", "No moments survive from a start with parallel spins.", "The band gap is indirect, from Γ to the zone-boundary point k = (0.5, 0.5, 0.5). The least direct gap lies at Γ. Here k is in the reciprocal axes of the conventional cell."]}, "run_times": {"relaxation_and_ground_state": ["The learned potential PET-MAD, first guess at the structure, which DFT may not use (12 atoms): 18 s on 4 vCPUs (AMD EPYC).", "r²SCAN single point, 3 runs (12 atoms): from 8 s (24 k-points) to 31 s (48 k-points, spin-polarised) on 4 vCPUs (Intel Xeon), summing to 64 s.", "r²SCAN relaxation (12 atoms, 48 k-points, 5 steps): 21 s on 4 vCPUs (Intel Xeon).", "r²SCAN single point with band energies, 2 runs (12 atoms, 48 k-points): 20 s (bands at 23 k-points) and 32 s (bands at 53 k-points) on 4 vCPUs (Intel Xeon).", "r²SCAN+SOC single point with band energies, 2 runs (12 atoms, 24 k-points): 14 s (bands at 10 k-points) and 20 s (with a search for the band edges over many further k-points) on 16 vCPUs (Intel Xeon).", "Together these used 19 vCPU-minutes."]}}